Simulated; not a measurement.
{"formula": "SrTiO3", "space_group": "Pm-3m", "property": "a dopant's or impurity's charge states, levels and formation energy", "of": {"defect": "Al on Ti's site"}, "series": ["Guests on Ti's site in SrTiO3 (Pm-3m)", "Al on Ti's site in different crystals"], "results": {"r²SCAN": {"method": {"name": "r²SCAN supercell at one k-point, searched from several starting structures in PBEsol, corrected for its size, and set against HSE06's band edges, with the energies of the states that are stable or nearly so from a larger supercell of 130 atoms", "program": "VASP 6.6.1 for the supercells and the alignment of the band edges, and our DFT code for the host's permittivities, gap in HSE06 and competing phases, with our own scripts for the search, the relaxations and the size correction", "known_error": "As it's run here, 23 levels of single acceptors were 0.20 eV from measured ones on average, or 48% of their mean depth, and mostly too deep. It gave no value for 1 more, which may be the harder ones. The tests of the method as it's run here weren't blind: the calculation, and our rules for which values count, were refined after results on those cases had been seen, though nothing was fitted to them. With earlier builds and no larger supercell, a blind test missed our pass mark on 15 acceptors, whose depths were 0.20 eV from measured ones on average (75% of the mean depth), and mostly too large. Formation energies were checked only for 8 interstitial 3d metals in Si, and were 0.43 eV (16%) from measured ones on average, and mostly too low.", "formation_energies": "They are VASP's, all raised by 0.19 eV, which is our DFT code's difference from it on single points at a charge of −1, each with its own elements. That is because VASP's PAW files here are lighter."}, "values": {"host_band_gap_in_HSE06_eV": 3.33, "stable_charges": [1, -1], "further_charges_may_be_stable": true, "transition_levels": [{"charges": "+1/-1", "above_valence_band_eV": 0.45, "below_conduction_band_eV": 2.88}], "formation_energy_with_fermi_level_at_valence_band_top_eV": {"+1": 0.68, "-1": 1.57}, "formation_energy_with_fermi_level_in_mid_gap_eV": -0.09, "growth_for_these_energies": {"favours_the_defect": "most", "chemical_potentials_from_elements_at_0_K_eV": {"Al": -6.88, "Ti": -8.87}, "in_equilibrium_with": ["O₂ gas at 1000 K and 1 bar", "solid SrAl₂O₄ from the Materials Project", "solid Sr₄Ti₃O₁₀ from the Materials Project"]}}, "bader_charges": {"method": "Bader's partition of r²SCAN's density in our DFT code, on VASP's structures and spins, in units of e. They are usually much smaller than formal charges.", "by_the_cell's_charge": {"+1": {"guest": 2.6, "atom_that_it_replaces": 2.34, "nearest_neighbours": [{"element": "O", "count": 6, "mean_charge": -1.24, "in_the_perfect_crystal": -1.32}]}, "−1": {"guest": 2.6, "atom_that_it_replaces": 2.34, "nearest_neighbours": [{"element": "O", "count": 6, "mean_charge": -1.44, "in_the_perfect_crystal": -1.32}]}}}, "second_code": {"method": "Our DFT code repeated the stable states in r²SCAN as single points on VASP's structures and spins, with its own PAW files and its own energies of the elements. It then searched each for a lower electronic state, with the spin free and the atoms held. The structures, the band edges, any change in a larger supercell and any hydrogen-like estimate are taken from the first calculation, so those aren't checked.", "levels_above_valence_band": {"(+1/−1)": {"VASP_eV": 0.45, "dft_eV": 0.49, "difference_as_percent_of_the_gap": 1.3}}, "formation_energy_from_the_elements_in_mid_gap": {"dft_eV": 1.91, "difference_as_percent": 10.9}, "search_by_charge": {"+1": "It found no state more than 0.05 eV lower.", "−1": "It found no state more than 0.05 eV lower."}}}, "HSE06": {"method": {"name": "HSE06 supercell at one k-point, with the atoms relaxed from where r²SCAN left them after a search in PBEsol, and corrected for its size, with r²SCAN's changes of energy in a larger supercell of 130 atoms", "program": "Our DFT code, after the semilocal runs in VASP 6.6.1, with our own scripts for the search, the relaxations and the size correction", "known_error": "As it's run here, 22 levels of single acceptors were 0.12 eV from measured ones on average, or 29% of their mean depth. It gave no value for 2 more, which may be the harder ones. The tests of the method as it's run here weren't blind: the calculation, and our rules for which values count, were refined after results on those cases had been seen, though nothing was fitted to them."}, "values": {"host_band_gap_eV": 3.33, "stable_charges": [1, -1], "transition_levels": [{"charges": "+1/-1", "above_valence_band_eV": 0.62, "below_conduction_band_eV": 2.71}], "further_charges_may_be_stable": true}}, "DD-RSH-CAM": {"method": {"name": "DD-RSH-CAM supercell at one k-point, with the atoms relaxed from where r²SCAN left them after a search in PBEsol, and corrected for its size, with r²SCAN's changes of energy in a larger supercell of 130 atoms", "program": "Our DFT code, after the semilocal runs in VASP 6.6.1, with our own scripts for the search, the relaxations and the size correction", "known_error": "As it's run here, 20 levels of single acceptors were 0.53 eV from measured ones on average, or 122% of their mean depth, and mostly too deep. We count that as a miss. It gave no value for 4 more, which may be the harder ones. The tests of the method as it's run here weren't blind: the calculation, and our rules for which values count, were refined after results on those cases had been seen, though nothing was fitted to them."}, "values": {"host_band_gap_eV": 4.27, "stable_charges": [1, -1], "transition_levels": [{"charges": "+1/-1", "above_valence_band_eV": 1.19, "below_conduction_band_eV": 3.08}], "further_charges_may_be_stable": true}}}, "formation_energy_from_the_elements_in_mid_gap": {"about": "The guest comes from its element at 0 K, and any atom that it replaces returns to its own, so no compound limits their chemical potentials. The Fermi level is in the middle of HSE06's gap, and each method has its own lowest charge there. The elements have r²SCAN's structures and magnetic orders in each method, but for weak moments and moves worth under 0.05 eV, and any change that r²SCAN found in a larger supercell is added in each. Unless it's noted otherwise, the r²SCAN and rev-vdW-DF2 values are VASP's, shifted by our DFT code's difference from it on single points in r²SCAN. The HSE06 value comes from the same code and supercells as its levels, with no dispersion forces. The rev-vdW-DF2 value comes from single points in VASP on r²SCAN's structures and spins, at each charge within 0.5 eV of the lowest in r²SCAN. HSE06's and rev-vdW-DF2's formation energies haven't been checked against measurements. HSE06's value rests on elemental Ti, and a hybrid is poorly suited to a metal with partly filled d bands.", "r²SCAN": {"program": "VASP, shifted towards our DFT code", "charge": -1, "energy_eV": 1.91}, "HSE06": {"program": "our DFT code", "charge": -1, "energy_eV": 2.08, "by_charge_with_fermi_level_at_valence_band_top_eV": {"+1": 2.51, "−1": 3.75}}, "rev-vdW-DF2": {"program": "VASP, shifted towards our DFT code", "charge": -1, "energy_eV": 1.67}, "agreement": {"on_the_sign": "they agree", "spread_eV": 0.41, "spread_as_percent_of_the_mean_size": 22}}, "explaining_quantities": {"about": "These are for the first supercell, and the charges that came out stable, except those whose energy is only an estimate. Each functional relaxes from the last one's structure, and stops once it's predicted to gain under 8 meV more (16 in r²SCAN, after its first step), so distances may be a few hundredths of an Å off its own minimum, or still the last one's. One k-point can split bonds that should be equal, by as much as 6% for a soft centre in a narrow gap, and so a splitting of that size doesn't show a real distortion. A guest's move off its site may be false too. Orbitals are Kohn–Sham ones at the supercell's one k-point, which misses the band edges, and count from that functional's own valence-band top with no correction for the cell's charge, so they aren't transition levels. The nearest atoms needn't all be bonded.", "host_band_edges_on_r²SCAN's_structure_with_the_mean_potentials_aligned": {"r²SCAN": {"valence_band_top_eV": 0.0, "conduction_band_bottom_eV": 2.24}, "HSE06": {"valence_band_top_eV": -0.7, "conduction_band_bottom_eV": 2.63}}, "r²SCAN": {"moments_and_shares": "within VASP's atomic spheres", "nearest_atoms_of_the_replaced_atom_Å": {"O": [1.95, 1.95, 1.95, 1.95, 1.95, 1.95]}, "by_charge": {"+1": {"nearest_atoms_Å": {"O": [1.8, 1.8, 1.87, 1.89, 1.94, 1.96]}, "guest_off_its_site_Å": 0.24, "largest_move_of_a_host_atom_Å": 0.67, "the_cell's_moment_μB": 0, "highest_filled_orbital": {"eV": -0.14, "percent_on_the_guest": 0}, "lowest_empty_orbital": {"eV": 2.61, "percent_on_the_guest": 0}}, "-1": {"no_atom_moved_in_this_functional": true, "nearest_atoms_Å": {"O": [1.93, 1.93, 1.93, 1.93, 1.93, 1.93]}, "guest_off_its_site_Å": 0.0, "largest_move_of_a_host_atom_Å": 0.07, "the_cell's_moment_μB": 0, "highest_filled_orbital": {"eV": -0.14, "percent_on_the_guest": 0}, "lowest_empty_orbital": {"eV": 2.71, "percent_on_the_guest": 0}}}}, "HSE06": {"moments_and_shares": "Hirshfeld's and Voronoi's, in our DFT code", "nearest_atoms_of_the_replaced_atom_Å": {"O": [1.95, 1.95, 1.95, 1.95, 1.95, 1.95]}, "by_charge": {"+1": {"nearest_atoms_Å": {"O": [1.79, 1.8, 1.86, 1.88, 1.96, 1.98]}, "guest_off_its_site_Å": 0.25, "largest_move_of_a_host_atom_Å": 0.73, "the_cell's_moment_μB": 0, "highest_filled_orbital": {"eV": -0.14, "percent_on_the_guest": 0}, "lowest_empty_orbital": {"eV": 3.94, "percent_on_the_guest": 0}}, "-1": {"nearest_atoms_Å": {"O": [1.94, 1.94, 1.94, 1.95, 1.94, 1.95]}, "guest_off_its_site_Å": 0.0, "largest_move_of_a_host_atom_Å": 0.06, "the_cell's_moment_μB": 0, "highest_filled_orbital": {"eV": -0.16, "percent_on_the_guest": 0}, "lowest_empty_orbital": {"eV": 3.86, "percent_on_the_guest": 0}}}}, "DD-RSH-CAM": {"moments_and_shares": "Hirshfeld's and Voronoi's, in our DFT code", "nearest_atoms_of_the_replaced_atom_Å": {"O": [1.95, 1.95, 1.95, 1.95, 1.95, 1.95]}, "by_charge": {"+1": {"nearest_atoms_Å": {"O": [1.79, 1.79, 1.85, 1.87, 1.97, 2.0]}, "guest_off_its_site_Å": 0.28, "largest_move_of_a_host_atom_Å": 0.74, "the_cell's_moment_μB": 0, "highest_filled_orbital": {"eV": -0.13, "percent_on_the_guest": 0}, "lowest_empty_orbital": {"eV": 4.9, "percent_on_the_guest": 0}}, "-1": {"nearest_atoms_Å": {"O": [1.94, 1.94, 1.94, 1.94, 1.94, 1.94]}, "guest_off_its_site_Å": 0.0, "largest_move_of_a_host_atom_Å": 0.07, "the_cell's_moment_μB": 0, "highest_filled_orbital": {"eV": -0.18, "percent_on_the_guest": 0}, "lowest_empty_orbital": {"eV": 4.79, "percent_on_the_guest": 0}}}}}, "structure": {"host": {"relaxed_in": "r²SCAN", "relaxed_by": "our DFT code", "cell": {"a": 3.907}, "sites": [["Sr", "1a", 0, 0, 0], ["Ti", "1b", 0.5, 0.5, 0.5], ["O", "3c", 0, 0.5, 0.5]], "starting_structure": "a measured one from the Crystallography Open Database"}, "defect_in_r²SCAN": {"supercell_vectors_Å": [[3.907, 7.813, 3.907], [3.907, 3.907, -7.813], [-3.907, 7.813, -3.907]], "the_16_nearest_atoms_from_the_guest_by_charge_Å": {"+1": [["O", 1.78, -0.19, 0.01], ["O", -0.27, 1.78, 0.01], ["O", -1.74, -0.7, 0.02], ["O", -0.62, -1.79, 0.0], ["O", -0.07, -0.07, -1.94], ["O", -0.06, -0.09, 1.95], ["Sr", 1.78, 1.79, 1.98], ["Sr", 1.8, 1.82, -2.0], ["Sr", 1.78, -2.08, -1.96], ["Sr", -2.11, 1.79, -1.97], ["Sr", 1.8, -2.11, 1.98], ["Sr", -2.13, 1.82, 2.0], ["Sr", -2.19, -2.18, -2.0], ["Ti", -0.22, 3.68, 0.01], ["Sr", -2.18, -2.17, 2.04], ["Ti", 3.71, -0.15, 0.0]], "-1": [["O", 0.0, 0.0, -1.93], ["O", -1.93, 0.0, 0.0], ["O", 0.0, 0.0, 1.93], ["O", 1.93, 0.0, 0.0], ["O", 0.0, -1.93, 0.0], ["O", 0.0, 1.93, 0.0], ["Sr", 1.94, -1.95, -1.95], ["Sr", -1.94, -1.95, 1.94], ["Sr", 1.95, 1.95, -1.94], ["Sr", -1.95, 1.95, -1.94], ["Sr", 1.95, -1.94, 1.95], ["Sr", -1.94, 1.95, 1.95], ["Sr", -1.95, -1.95, -1.95], ["Sr", 1.95, 1.96, 1.95], ["Ti", 0.0, 0.0, -3.84], ["Ti", -3.84, 0.0, 0.0]]}}}, "notes": {"on all the methods": ["The perfect crystal gains by a distortion that a defect or a carrier set off in another calculation, so it is probably unstable at 0 K. These numbers count from the undistorted form, and a state whose cell has taken up that distortion comes out too low.", "Charges from +1 to −1 were calculated, in a supercell of 60 atoms whose images lie 9.6 Å apart. There, at one mean-value k-point, away from Γ, VASP relaxed 28 defect structures with PBEsol, and then, with r²SCAN, the best at each charge that the defect held. A relaxation stops, often at its first step in the second functional, once it is predicted to gain under 4 meV more in the first or 8 meV in the second (16 after its first step), and that gain is counted. One that runs out of steps may have up to 50 meV left. The size correction (after Kumagai and Oba) uses a static permittivity taken as over 200. In our DFT code's perturbation theory with r²SCAN a polar vibration is imaginary, at 91i cm⁻¹, so the crystal has no static permittivity of its own, and that vibration is taken as real and very soft. Of the structures in PBEsol, 16 began from random distortions, at charges of +1 and −1, and twelve of these came to no usable end. Where PBEsol left other forms near the best there, the lowest few were relaxed in r²SCAN too. Last, at +1, three in PBEsol began with two of the host's O atoms joined. That stage found no clearly lower state that is counted. Since the first supercell's size can decide between close structures, one more of them, at a charge of −1, was relaxed in r²SCAN in a larger one too. No clearly lower state came of that.", "This Al has no valence electron left to give once the defect's charge is −1, so at +1 the further holes are on the host's atoms.", "Only the nearest neighbours are listed, so longer bonds may be left out.", "Every value leaves out spin–orbit coupling, which in r²SCAN narrows the host's gap by 0.02 eV (1%).", "The host was relaxed with its symmetry kept. On a coarser k-mesh that both codes took, VASP's gap with the supercell's PAW files differs from our DFT code's in HSE06 by −0.077 eV (−2.3%), and in DD-RSH-CAM by −0.089 eV (−2.1%). The conduction-band bottom is set by our DFT code's gap, so depths below it from VASP's cells would change by as much against VASP's own.", "DD-RSH-CAM's share of exact exchange comes from the electronic permittivity in r²SCAN, and wasn't made self-consistent. Fitted to the screening in the random-phase approximation on r²SCAN's bands, its inverse range is 1.43 Å⁻¹.", "The search can still miss a lower structure. In 91 settled defects of a random sample, twelve further random starting structures at each charge that they held lowered the least energy at some Fermi level by over 0.1 eV in 11, in r²SCAN's first supercell. The median of those falls was 0.4 eV (17% of the gap), and the largest 1.9 eV. Counting unstable charges too, 27 of 424 states fell by over 0.1 eV. This record's values include no such further random structures.", "To scale any error here, 0.1 eV is 3% of this crystal's gap in HSE06. The tests and other runs of ours that the methods' notes cite mostly used earlier builds of the programs."], "on r²SCAN": ["Aligned by the mean electrostatic potential, HSE06's valence-band top lies 0.70 eV below r²SCAN's, and its conduction-band bottom 0.39 eV above r²SCAN's, whose gap is 2.24 eV with the supercell's settings. Unless it is said below, a deep level stays put while those edges move, so its depth changes by that edge's shift.", "With r²SCAN, VASP also relaxed the states that are stable or nearly so in a larger supercell, of 130 atoms whose images lie 12.4 Å apart, and corrected them likewise. That changed their energies by −0.07 eV at +1, −0.07 eV at 0 with the hole trapped and +0.01 eV at −1. The results include those changes, while the structures and the relaxation that follows a capture are the first cell's. Any other charge takes the change of the nearest one that was repeated without a trapped carrier. Counting from the valence-band top, the first cell alone gave (+1/−1) at 0.41 eV.", "The level (+1/−1) takes more than one electron at once, but there the charge 0 lies 0.02 eV higher with its hole self-trapped (and its self-interaction taken out), so near that a negative U isn't shown.", "At a charge of −1, it has 6 O at 1.93 Å, where Ti had 6 O at 1.95 Å. At a charge of +1, it has 6 O at 1.80 to 1.96 Å, where Ti had 6 O at 1.95 Å, and two O have formed a bond of 1.56 Å.", "The following capture's numbers are only for information, and aren't settled, since one of its two states is never stable. At a charge of 0 the defect can capture an electron from the conduction-band bottom, which frees 2.90 eV. The atoms then move, by 1.8 amu^½ Å in mass-weighted distance, and give 0.97 eV to phonons, so the emission peaks at 1.94 eV. Of that relaxation, 0.36 eV is the correction for the cell's size, mostly for the ions' polarisation beyond it. The motion and its forces are only those within the cell. By the forces that set off that motion, the phonons' mean energy is 60 meV, and so the Huang–Rhys factor is 16. That makes the band 0.57 eV wide at half its height in the cold, and 0.63 eV at 300 K. The two states' parabolas cross 0.97 eV up, which is the classical barrier to capture without light. Any error in HSE06's gap passes into these energies. This capture is at the level (0/−1), 0.43 eV above the valence-band top and 2.90 eV below the conduction-band bottom. That isn't among the levels above, since the state at a charge of 0 misses being stable by 0.02 eV where it comes nearest. In that state the hole traps itself. 59% of its orbital is on one O, with 17% in all on two more O nearby. The first O's bond to Ti, of 1.91 Å, lengthens by 0.22 Å, its bond to Al, of 1.93 Å, shortens by 0.03 Å, and its 4 bonds to Sr, of 2.75 Å, lengthen by 0.03 Å.", "With the Fermi level at the valence-band top, the formation energy is 1.15 eV at a charge of 0. By these runs that charge is never stable.", "O₂ is taken as no richer than at 1000 K and 1 bar, and all else is at 0 K. With the Fermi level less than 1.76 eV below the conduction-band bottom its energy is below zero, so it would form until it had pushed the Fermi level back.", "The level (+1/−1) lies inside r²SCAN's own valence band, and would leave the gap if it moved with that edge to HSE06's. In such a compound of Ti, HSE06's gap may be too wide as well as too narrow, and the levels' depths err with it. The edges' error also passes into the formation energies of charged states, and of those with a shallow or localised carrier.", "The chemical potentials rest on energies at 0 K in r²SCAN, by our DFT code, of the elements, the host and any competing phases, each relaxed within its symmetry and searched for lower magnetic states in small cells. Those phases were picked from lists of known and predicted crystals by earlier calculations and learned potentials' estimates, so one may have been missed. Unmeasured cells that seem to be only the host with a little of the guest weren't counted.", "Between the charges +1 and −1 this Al's Bader charge changes by only 0.01 e, so the carriers that make that difference probably lie mostly on the host's atoms."], "on HSE06": ["Our DFT code then relaxed the perfect cell and three of the defect's structures in HSE06, on the same lattice. The perfect cell's atoms hardly moved. The valence-band top is the perfect cell's highest level, moved by HSE06's step from its k-point to the true top, and the gap of 3.3 eV is HSE06's by our DFT code.", "At each structure's end our DFT code searched for a lower electronic state, with the net spin free. The atoms were held in that search, so it can miss a state that is lower only once they have moved. For the states that count it found none more than 0.03 eV lower.", "With r²SCAN, VASP also relaxed the states that are stable or nearly so in a larger supercell, of 130 atoms whose images lie 12.4 Å apart, and corrected them likewise. That changed their energies by −0.07 eV at +1, −0.07 eV at 0 and +0.01 eV at −1. HSE06 wasn't run in that cell, and its energies at those charges are given the same changes. Any other charge takes the change of the nearest one that was repeated without a trapped carrier. Where its own hole is spread and not trapped, that state takes the change of the one without it.", "As the Fermi level rises through the gap, the defect's charge goes from +1 to −1. (+1/−1) lies 0.62 eV above the valence-band top and 2.71 eV below the conduction-band bottom. It takes more than one electron at once (negative U), and there the charge 0 lies 0.30 eV higher.", "Counting from the valence-band top, the study from r²SCAN's energies, in the same gap, has (+1/−1) at 0.45 eV.", "At a charge of −1, it has 6 O at 1.94 Å, where Ti had 6 O at 1.95 Å. At a charge of +1, it has 6 O at 1.79 to 1.98 Å, where Ti had 6 O at 1.95 Å, and lies 0.3 Å off the site, and one O atom has moved 0.7 Å off its site, and two O have formed a bond of 1.50 Å.", "The defect's own relaxation in HSE06 gained 0.10 eV at +1, 0.04 eV at 0 and 0.02 eV at −1.", "The following capture's numbers are only for information, and aren't settled, since one of its two states isn't counted as stable. At a charge of 0 the defect can capture an electron from the conduction-band bottom, which frees 3.02 eV. The atoms then move, by 2.1 amu^½ Å in mass-weighted distance, and give 1.14 eV to phonons, so the emission peaks at 1.88 eV. Of that relaxation, 0.38 eV is the correction for the cell's size, mostly for the ions' polarisation beyond it. The motion and its forces are only those within the cell. By the forces that set off that motion, the phonons' mean energy is 61 meV, and so the Huang–Rhys factor is 19. That makes the band 0.62 eV wide at half its height in the cold, and 0.68 eV at 300 K. The two states' parabolas cross 0.77 eV up, which is the classical barrier to capture without light. Any error in HSE06's gap passes into these energies. This capture is at the level (0/−1), 0.32 eV above the valence-band top and 3.02 eV below the conduction-band bottom. That isn't among the levels above, since the state at a charge of 0 misses being stable by 0.30 eV where it comes nearest. In that state, with one unpaired electron and 64% of the atoms' spin on one O, it has 6 O at 1.88 to 1.96 Å, where Ti had 6 O at 1.95 Å.", "In such a compound of Ti, HSE06's gap may be too wide as well as too narrow, and the levels' depths err with it.", "The search didn't go past a charge of +1, at which two O are bonded to each other. Such a state can often take a further hole, so a higher charge may be stable."], "on DD-RSH-CAM": ["Our DFT code then relaxed the perfect cell and three of the defect's structures in DD-RSH-CAM, on the same lattice. The perfect cell's atoms hardly moved. The valence-band top is the perfect cell's highest level, moved by DD-RSH-CAM's step from its k-point to the true top, and the gap of 4.3 eV is DD-RSH-CAM's by our DFT code. DD-RSH-CAM's share of exact exchange falls from 100% at short range to 18% at long range, which is the inverse of the crystal's electronic permittivity, and is half way between at 0.3 Å. Where a band edge is made of d levels whose shell isn't full, DD-RSH-CAM's gap can be far too wide: by 1 to 3 eV in the monoxides from MnO to NiO (Liu et al., 2020, J. Phys.: Condens. Matter 32, 015502). In our tests it is 0.7 eV too wide in TiO₂, whose shell is empty, and in LiCoO₂, whose cobalt has no moment, it is 6.5 eV where HSE06 gives 4.2.", "At each structure's end our DFT code searched for a lower electronic state, with the net spin free. The atoms were held in that search, so it can miss a state that is lower only once they have moved. For the states that count it found none more than 0.03 eV lower.", "With r²SCAN, VASP also relaxed the states that are stable or nearly so in a larger supercell, of 130 atoms whose images lie 12.4 Å apart, and corrected them likewise. That changed their energies by −0.07 eV at +1, −0.07 eV at 0 and +0.01 eV at −1. DD-RSH-CAM wasn't run in that cell, and its energies at those charges are given the same changes. Any other charge takes the change of the nearest one that was repeated without a trapped carrier. Where its own hole is spread and not trapped, that state takes the change of the one without it.", "As the Fermi level rises through the gap, the defect's charge goes from +1 to −1. (+1/−1) lies 1.19 eV above the valence-band top and 3.08 eV below the conduction-band bottom. It takes more than one electron at once (negative U), and there the charge 0 lies 0.20 eV higher.", "Counting from the valence-band top, the study from r²SCAN's energies, in HSE06's gap of 3.3 eV, has (+1/−1) at 0.45 eV. That puts (+1/−1) 2.88 eV below HSE06's conduction-band bottom.", "At a charge of −1, it has 6 O at 1.94 Å, where Ti had 6 O at 1.95 Å. At a charge of +1, it has 6 O at 1.79 to 2.00 Å, where Ti had 6 O at 1.95 Å, and lies 0.3 Å off the site, and one O atom has moved 0.7 Å off its site, and two O have formed a bond of 1.49 Å.", "The defect's own relaxation in DD-RSH-CAM gained 0.17 eV at +1, 0.09 eV at 0 and 0.04 eV at −1.", "The following capture's numbers are only for information, and aren't settled, since one of its two states isn't counted as stable. At a charge of 0 the defect can capture an electron from the conduction-band bottom, which frees 3.27 eV. The atoms then move, by 2.5 amu^½ Å in mass-weighted distance, and give 1.44 eV to phonons, so the emission peaks at 1.84 eV. Of that relaxation, 0.41 eV is the correction for the cell's size, mostly for the ions' polarisation beyond it. The motion and its forces are only those within the cell. By the forces that set off that motion, the phonons' mean energy is 61 meV, and so the Huang–Rhys factor is 23. That makes the band 0.70 eV wide at half its height in the cold, and 0.77 eV at 300 K. The two states' parabolas cross 0.59 eV up, which is the classical barrier to capture without light. Any error in DD-RSH-CAM's gap passes into these energies. This capture is at the level (0/−1), 1.00 eV above the valence-band top and 3.27 eV below the conduction-band bottom. That isn't among the levels above, since the state at a charge of 0 misses being stable by 0.20 eV where it comes nearest. In that state, with one unpaired electron and 75% of the atoms' spin on one O, it has 6 O at 1.86 to 1.96 Å, where Ti had 6 O at 1.95 Å.", "The search didn't go past a charge of +1, at which two O are bonded to each other. Such a state can often take a further hole, so a higher charge may be stable."]}, "run_times": ["HSE06 single point, with a search for lower states, in our DFT code, 2 runs (60 atoms): 207 to 346 s each on 8 vCPUs (AMD EPYC, Intel Xeon).", "HSE06 relaxation, with a search for lower states, in our DFT code, 4 runs (60 atoms): 83 to 1,811 s each on 8 vCPUs (AMD EPYC, Intel Xeon).", "HSE06 band edges of the host in our DFT code (5 atoms): 6 s on 16 vCPUs (AMD EPYC).", "DD-RSH-CAM single point, with a search for lower states, in our DFT code, 2 runs (60 atoms): 386 to 437 s each on 8 vCPUs (AMD EPYC, Intel Xeon).", "DD-RSH-CAM relaxation, with a search for lower states, in our DFT code, 4 runs (60 atoms): 120 to 1,206 s each on 8 vCPUs (AMD EPYC, Intel Xeon).", "DD-RSH-CAM band edges of the host in our DFT code (5 atoms): 7 s on 16 vCPUs (AMD EPYC).", "HSE06 single point of a reference in our DFT code, 2 runs (1 to 2 atoms): 11 to 37 s each on 8 vCPUs (AMD EPYC).", "r²SCAN single point, with a search for lower states, in our DFT code, 3 runs (60 atoms): 40 to 68 s each on 8 vCPUs (AMD EPYC).", "r²SCAN single point of a reference in our DFT code, 2 runs (1 to 2 atoms): 3 to 6 s each on 8 vCPUs (AMD EPYC)."]}